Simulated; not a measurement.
{"formula": "Ba5B4O10F2", "space_group": "C2/c", "property": "Seebeck coefficient against doping and temperature", "of": {"carriers": "holes"}, "method": {"name": "Boltzmann equation at a constant relaxation time, on HSE06's bands with spin–orbit coupling, as our own script fitted them to its levels and r²SCAN's", "program": "The DFT code and BoltzTraP2 26.3.1", "known_error": "In our only tests with gaps over 1 eV in r²SCAN, on three oxides and TiCoSb, whose gaps reach 2.2 eV, it fell short of all 14 measured coefficients, typically by a third. Our checks add no k-points between the lines that a note describes, so a value can occasionally be off by several times what they show, above all where many bands cross near an edge, as in a supercell."}, "notes": ["Each mass is that of one parabolic band with as many holes and the same conductivity or Seebeck coefficient.", "While one sign of carrier conducts, the coefficient depends on how the relaxation time changes with energy, and not on its length. The second set of values has scattering in proportion to the density of states, which in doped crystals missed measurements by more, nearly always falling short, and sometimes had the wrong sign.", "The highest power factor is sought among the dopings of 10¹⁷ to 10²¹ per cm³ that give the coefficient the carriers' own sign, and leave the Fermi level within 0.5 eV of the gap.", "Doping only moves the Fermi level in the static crystal's bands, which is crude at 10²¹ per cm³. Phonon drag and polarons are left out, and whether the crystal can be so doped or so heated isn't calculated.", "The remaining notes are on the crystal's structure and ground state.", "The gap in r²SCAN is typically 20 to 30% too narrow, by our tests."], "caution": "Some of these results are doubtful; see the notes after them.", "values": {"net_doping_per_cm3": [1e+18, 1e+19, 1e+20, 1e+21], "seebeck_coefficient_microvolt_per_K": {"300 K": [678, 480, 283, 94], "600 K": [740, 541, 343, 147], "900 K": [776, 578, 380, 182]}, "seebeck_coefficient_with_scattering_by_density_of_states_microvolt_per_K": {"300 K": [646, 448, 252, 66], "600 K": [710, 512, 313, 116], "900 K": [750, 551, 353, 155]}, "seebeck_coefficient_by_axis_microvolt_per_K": {"best conducting": {"300 K": [682, 484, 286, 94], "600 K": [735, 537, 338, 138], "900 K": [765, 567, 368, 168]}, "second": {"300 K": [680, 482, 284, 97], "600 K": [751, 552, 354, 162], "900 K": [795, 596, 398, 204]}, "third": {"300 K": [584, 386, 186, null], "600 K": [748, 550, 358, 227], "900 K": [860, 662, 466, 288]}}, "conductivity_over_relaxation_time_1e18_per_ohm_m_s": {"300 K": [0.0044, 0.044, 0.43, 3.5], "600 K": [0.0029, 0.029, 0.28, 2.3], "900 K": [0.002, 0.02, 0.19, 1.7]}, "conductivity_over_relaxation_time_by_axis_1e18_per_ohm_m_s": {"best conducting": {"300 K": [0.0092, 0.092, 0.91, 7.5], "600 K": [0.006, 0.06, 0.59, 4.9], "900 K": [0.0039, 0.039, 0.39, 3.3]}, "second": {"300 K": [0.0036, 0.036, 0.35, 2.8], "600 K": [0.0024, 0.024, 0.24, 2.0], "900 K": [0.0018, 0.018, 0.18, 1.6]}, "third": {"300 K": [0.00043, 0.0042, 0.036, null], "600 K": [0.00017, 0.0017, 0.017, 0.12], "900 K": [0.00015, 0.0015, 0.015, 0.14]}}, "fermi_level_below_the_valence_band_top_eV": {"300 K": [-0.15, -0.09, -0.03, 0.06], "600 K": [-0.35, -0.24, -0.11, 0.02], "900 K": [-0.58, -0.4, -0.22, -0.03]}, "conductivity_mass_in_electron_masses": {"300 K": [6.4, 6.4, 6.5, 8.1], "600 K": [9.9, 9.9, 10, 12], "900 K": [14, 14, 15, 17]}, "seebeck_mass_in_electron_masses": {"300 K": [4.2, 4.2, 4.1, 3.4], "600 K": [3.4, 3.4, 3.3, 3.0], "900 K": [3.0, 3.0, 3.0, 2.7]}, "highest_power_factor_over_relaxation_time_1e10_W_per_m_K2_s": {"300 K": 4.5, "600 K": 5.5, "900 K": 5.6}, "doping_at_that_power_factor_per_cm3": {"300 K": 3e+20, "600 K": 6e+20, "900 K": 9e+20}, "seebeck_coefficient_at_that_power_factor_microvolt_per_K": {"300 K": 180, "600 K": 192, "900 K": 196}, "gap_of_these_bands_eV": 6.34}, "structure": {"cell": {"a": 20.719, "b": 7.129, "c": 8.594, "beta": 95.05}, "sites": [["Ba", "4e", 0, 0.0537, 0.25], ["Ba", "8f", 0.0851, 0.3838, 0.607], ["Ba", "8f", 0.1998, 0.1127, 0.3065], ["B", "8f", 0.0943, 0.1828, 0.994], ["B", "8f", 0.1882, 0.3685, 0.9155], ["O", "8f", 0.0417, 0.2681, 0.9186], ["O", "8f", 0.0958, -0.0008, 0.54], ["O", "8f", 0.1503, 0.2983, 0.0346], ["O", "8f", 0.187, 0.2637, 0.7833], ["O", "8f", 0.2204, 0.469, 0.4414], ["F", "8f", 0.0805, 0.3235, 0.3033]], "relaxed_in": "r²SCAN", "starting_structure": "a measured one from the Crystallography Open Database"}, "ground_state": {"method": "r²SCAN", "program": "dft", "energy_above_hull_meV_per_atom": 0, "magnetic_order": "none"}, "notes_on_the_results": {"notes": ["The holes are so heavy that they may hop rather than move in bands, which the calculation assumes.", "The bands are r²SCAN's, corrected by a fit to HSE06's own levels at 34 k-points. Near the edges the fit misses a point that is left out of it by about 4 meV, on average.", "The bands have a gap of 6.34 eV, against a gap of 5.29 eV in r²SCAN with spin–orbit coupling.", "Within 0.3 eV of their top, the valence bands have maxima at the zone-boundary point k = (1, 0, 0) (one valley), at the zone-boundary point k = (0.5, 0.5, 0) (one valley, 0.11 eV lower) and at the zone-boundary point k = (0.5, 0.5, −0.5) (one valley, shared by 2 bands, 0.18 eV lower). Here k is in the reciprocal axes of the conventional cell. Valleys with a barrier of under 15 meV between them count as one. Where two bands cross, the interpolation can make the crossing look like a valley.", "The sums count the calculated bands' states within 1.2 eV of the band edges, with BoltzTraP2's limit on the Fermi function's argument (fd._FD_XMAX) set to 60. For the second set, our script finds the mean squared velocity at each energy in bins of 0.005 meV, on up to eight randomly shifted k-meshes.", "BoltzTraP2 interpolated the bands from 540 k-points that symmetry leaves distinct, and misses further points near the edges by about 1 meV. The crystal's lattice planes lie up to 10.3 Å apart, so each k-point near a band edge was put on a line of 16 across the zone, at right angles to those planes. As a check, the sums were repeated with lines of half as many, and with a Fourier series that is smoother from one line to the next, each time with other random shifts. That changes the given tables of Seebeck coefficients and conductivities by 4% or less, with a coefficient's size taken as at least 86 μV/K and at most 500. Any that it changes by over 5%, or doesn't give, is null, as is an axis's coefficient wherever its conductivity is. So is any mass or power factor that rests on one, or itself changes by over 10%, or whose best doping isn't settled. The values along an axis are null wherever it conducts under 2% as well as the best, since the fit's errors of a few meV can exceed the bands' own dispersion along it.", "The values without an axis are for grains of all orientations side by side. In so low a symmetry the axes are the conductivity's principal ones, which are found anew at each doping and temperature. It can conduct under 5% as well along the third as it does at best, so the coefficient there is of little use."]}, "run_times": {"this_property": ["r²SCAN+SOC single point with band energies, 6 runs (42 atoms, 16 k-points): from 26 s (bands at 5 k-points) to 2.6 min (bands at 41 k-points) on 16 vCPUs (Intel Xeon), summing to 7.3 min.", "Gaussian-process model of a hybrid's correction to the bands, 3 runs: 1 to 2 s each on 4 vCPUs (AMD EPYC), summing to 4 s.", "HSE06+SOC single point with band energies, 5 runs (42 atoms, 6 k-points, bands at 6 k-points, light settings): 2.9 to 5.8 min each on 32 vCPUs (Intel Xeon), summing to 23 min.", "r²SCAN+SOC single point with band energies, 9 runs (42 atoms, 16 k-points, bands at 51 k-points): 1.9 to 6.4 min each on 16 vCPUs (Intel Xeon), summing to 34 min.", "BoltzTraP2, band interpolation and Boltzmann transport, 3 runs (42 atoms, 27 bands): from 35 s to 38 s (both of those: 540 irreducible k-points) on 4 vCPUs (AMD EPYC), summing to 1.8 min.", "BoltzTraP2, band interpolation and search for valleys (42 atoms, 27 bands, 87 irreducible k-points): 3 s on 4 vCPUs (AMD EPYC).", "Together these used 23 vCPU-hours."]}}